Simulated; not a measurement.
{"formula": "GdLuHg2", "space_group": "P4/mmm", "property": "orbital make-up of the electronic states", "method": {"name": "r²SCAN, with Löwdin's projections of the states", "program": "our DFT code", "known_error": "In our tests on 61 crystals, our DFT code and VASP agreed within 0.05 eV on a centre and 1 point on a share nine times in ten, but another choice of orbitals often changes a share by 10 to 60% of itself, and typically moves a centre by 0.1 eV, or by 0.3 for an early metal's d and 0.7 for a metal's p."}, "notes": ["Our DFT code projects the states on free atoms' orbitals, made orthogonal by Löwdin's method, and our own script averages over energy, so counts and shares are approximate.", "A shell's centre is the mean energy of the middle 80% of its filled states, over all its element's atoms, and its marks are the means around their 10% and 90% points. Its count includes its share of the bonds, so a formally empty shell has one too.", "r²SCAN puts Gd's filled 4f states about 3 eV too high, and its empty ones too low.", "Energies are from the Fermi level, and states are counted down to −12 eV, or −17 for Gd 5d, Lu 5d and Hg 5d. A shell may have gaps between its marks, so its centre is a mean and needn't be a level. Weight in a distant band can pull a mark far out, and the centre too.", "Densities of states are of both spins, and are converged to about 5%, except beside narrow peaks and in dips. Those at the Fermi level are averaged over about 0.1 eV, so beside a steep edge they take in its tail.", "The rest of the states lies in shells that aren't named, such as most elements' outer s, or in no orbital, as between the atoms. Most metals' empty p shells aren't projected on, so their neighbours' counts and shares take in part of that weight.", "The d shells of Gd and Lu are wide enough to take in part of the neighbours' states, so their weight in the filled states and at the Fermi level can be too high.", "r²SCAN puts Lu's filled 4f levels too high, so their centre is too shallow.", "The remaining notes are on the crystal's structure and ground state.", "r²SCAN can choose the wrong magnetic order in a metal."], "caution": "The crystal's structure or ground state is in some doubt; see the notes after the results.", "values": {"filled_shells": {"Gd 5d": {"electrons_per_atom": 2.5, "centre_eV": -1.77, "lower_mark_eV": -6.3, "upper_mark_eV": -0.2}, "Gd 4f": {"electrons_per_atom": 7.0, "centre_eV": -5.75, "lower_mark_eV": -5.8, "upper_mark_eV": -5.7}, "Lu 5d": {"electrons_per_atom": 2.5, "centre_eV": -2.5, "lower_mark_eV": -7.2, "upper_mark_eV": -0.3}, "Lu 4f": {"electrons_per_atom": 14.0, "centre_eV": -5.7, "lower_mark_eV": -5.7, "upper_mark_eV": -5.7}, "Hg 5d": {"electrons_per_atom": 9.8, "centre_eV": -7.8, "lower_mark_eV": -8.1, "upper_mark_eV": -7.3}}, "states_at_the_fermi_level_per_eV_per_atom": 0.75, "mean_states_per_eV_per_atom_in_ranges_from_the_fermi_level": {"−1.5 to 0 eV": 0.65, "−0.3 to 0 eV": 0.7, "0 to 0.3 eV": 0.6, "0 to 1.5 eV": 1.59}, "shares_at_the_fermi_level_percent": {"Gd 5d": 48, "Lu 5d": 30, "Hg 5d": 2, "Gd 4f": 1, "the rest": 19}, "states_at_the_fermi_level_per_eV_per_atom_of_its_element": {"Gd 5d": 1.43, "Gd 4f": 0.042, "Lu 5d": 0.88, "Lu 4f": 0.001, "Hg 5d": 0.035}}, "structure": {"cell": {"a": 3.63, "c": 7.531}, "sites": [["Gd", "1a", 0, 0, 0], ["Lu", "1b", 0, 0, 0.5], ["Hg", "2h", 0.5, 0.5, 0.2698]], "relaxed_in": "r²SCAN", "starting_structure": "a calculated one from the Alexandria database"}, "ground_state": {"method": "r²SCAN", "program": "our DFT code", "energy_above_hull_meV_per_atom": 0, "magnetic_order": "antiferromagnetic"}, "notes_on_the_results": {"notes": ["Within 1.5 eV of the Fermi level the density of states, per eV and atom and averaged over about 0.1 eV, is highest (6.86) at +1.45 eV. Within 1.5 eV of the Fermi level it is lowest (0.43) at +0.35 eV.", "These states are calculated without spin–orbit coupling, which would split Gd 4f, Hg 5d and Lu 4f.", "The remaining notes are on the crystal's structure and ground state.", "Learned potentials relaxed some other structures of this formula and put them higher, and DFT didn't calculate them, so one may still be lower."]}, "run_times": {"this_property": ["Our DFT code, r²SCAN single point with density of states (8 atoms, 300 k-points, 1,620-point k-mesh for the density of states, spin-polarised): 35 s on 16 vCPUs (Intel Xeon)."]}}